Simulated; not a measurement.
{"formula": "La6BO6N3", "space_group": "Cmcm", "property": "Seebeck coefficient against doping and temperature", "of": {"carriers": "electrons"}, "method": {"name": "Boltzmann equation at a constant relaxation time, on HSE06's bands with spin–orbit coupling, as our own script fitted them to its levels and r²SCAN's", "program": "The DFT code and BoltzTraP2 26.3.1", "known_error": "In our only tests with gaps over 1 eV in r²SCAN, on three oxides and TiCoSb, whose gaps reach 2.2 eV, it fell short of all 14 measured coefficients, typically by a third. Our checks add no k-points between the lines that a note describes, so a value can occasionally be off by several times what they show, above all where many bands cross near an edge, as in a supercell."}, "notes": ["Each mass is that of one parabolic band with as many electrons and the same conductivity or Seebeck coefficient.", "While one sign of carrier conducts, the coefficient depends on how the relaxation time changes with energy, and not on its length. The second set of values has scattering in proportion to the density of states, which in doped crystals missed measurements by more, nearly always falling short, and sometimes had the wrong sign.", "The highest power factor is sought among the dopings of 10¹⁷ to 10²¹ per cm³ that give the coefficient the carriers' own sign, and leave the Fermi level within 0.5 eV of the gap.", "Doping only moves the Fermi level in the static crystal's bands, which is crude at 10²¹ per cm³. Phonon drag and polarons are left out, and whether the crystal can be so doped or so heated isn't calculated.", "The remaining notes are on the crystal's structure and ground state.", "The gap in r²SCAN is typically 20 to 30% too narrow, by our tests."], "caution": "Some of these results are doubtful; see the notes after them.", "values": {"net_doping_per_cm3": [1e+18, 1e+19, 1e+20, 1e+21], "seebeck_coefficient_microvolt_per_K": {"300 K": [-468, -273, -97, null], "600 K": [-543, -345, -154, null], "900 K": [-583, -385, -190, null]}, "seebeck_coefficient_with_scattering_by_density_of_states_microvolt_per_K": {"300 K": [-427, -236, -88, null], "600 K": [-522, -326, -144, null], "900 K": [-569, -372, -181, null]}, "seebeck_coefficient_by_axis_microvolt_per_K": {"a": {"300 K": [-472, -277, -100, null], "600 K": [-547, -349, -156, null], "900 K": [-585, -387, -191, null]}, "b": {"300 K": [-416, -218, -40, null], "600 K": [-478, -280, -91, null], "900 K": [-517, -319, -127, null]}, "c": {"300 K": [-470, -275, -98, null], "600 K": [-544, -347, -154, null], "900 K": [-585, -387, -192, null]}}, "conductivity_over_relaxation_time_1e18_per_ohm_m_s": {"300 K": [0.042, 0.42, 4.0, null], "600 K": [0.04, 0.4, 3.9, null], "900 K": [0.039, 0.39, 3.9, null]}, "conductivity_over_relaxation_time_by_axis_1e18_per_ohm_m_s": {"a": {"300 K": [0.063, 0.63, 6.2, null], "600 K": [0.062, 0.62, 6.2, null], "900 K": [0.062, 0.62, 6.1, null]}, "b": {"300 K": [0.0079, 0.074, 0.39, null], "600 K": [0.0047, 0.045, 0.31, null], "900 K": [0.0034, 0.033, 0.25, null]}, "c": {"300 K": [0.055, 0.55, 5.4, null], "600 K": [0.053, 0.53, 5.2, null], "900 K": [0.053, 0.52, 5.2, null]}}, "fermi_level_above_the_conduction_band_bottom_eV": {"300 K": [-0.07, -0.01, 0.09, null], "600 K": [-0.2, -0.08, 0.07, null], "900 K": [-0.35, -0.17, 0.04, null]}, "conductivity_mass_in_electron_masses": {"300 K": [0.68, 0.68, 0.7, null], "600 K": [0.7, 0.7, 0.72, null], "900 K": [0.72, 0.72, 0.73, null]}, "seebeck_mass_in_electron_masses": {"300 K": [0.82, 0.82, 0.75, null], "600 K": [0.73, 0.73, 0.68, null], "900 K": [0.67, 0.66, 0.63, null]}, "highest_power_factor_over_relaxation_time_1e10_W_per_m_K2_s": {"300 K": 4.4, "600 K": 9.3, "900 K": 14}, "doping_at_that_power_factor_per_cm3": {"300 K": 5e+19, "600 K": 9e+19, "900 K": 1e+20}, "seebeck_coefficient_at_that_power_factor_microvolt_per_K": {"300 K": -152, "600 K": -163, "900 K": -165}, "gap_of_these_bands_eV": 2.02}, "structure": {"cell": {"a": 3.671, "b": 25.01, "c": 10.969}, "sites": [["La", "4c", 0, 0.0479, 0.25], ["La", "4c", 0, 0.8009, 0.25], ["La", "8f", 0, 0.1872, 0.0689], ["La", "8f", 0, 0.4322, 0.0659], ["B", "4c", 0, 0.6406, 0.25], ["O", "4a", 0, 0, 0], ["O", "4c", 0, 0.4873, 0.25], ["O", "8f", 0, 0.1235, 0.6069], ["O", "8f", 0, 0.2827, 0.0916], ["N", "4c", 0, 0.6993, 0.25], ["N", "8f", 0, 0.389, 0.6341]], "relaxed_in": "r²SCAN", "starting_structure": "a measured one from the Crystallography Open Database"}, "ground_state": {"method": "r²SCAN", "program": "dft", "energy_above_hull_meV_per_atom": 0, "magnetic_order": "none"}, "notes_on_the_results": {"notes": ["The bands are r²SCAN's, corrected by a fit to HSE06's own levels at 36 k-points. Near the edges the fit misses a point that is left out of it by about 2 meV, on average.", "The bands have a gap of 2.02 eV, against a gap of 1.37 eV in r²SCAN with spin–orbit coupling. HSE06 places f bands only roughly, so these results would be unreliable if the narrow f bands of La lay near a band edge, which this calculation doesn't tell.", "The sums count the calculated bands' states within 1.2 eV of the band edges, with BoltzTraP2's limit on the Fermi function's argument (fd._FD_XMAX) set to 60. For the second set, our script finds the mean squared velocity at each energy in bins of 0.005 meV, on up to eight randomly shifted k-meshes.", "BoltzTraP2 interpolated the bands from 375 k-points that symmetry leaves distinct, and misses further points near the edges by about 1 meV. The crystal's lattice planes lie up to 12.5 Å apart, so each k-point near a band edge was put on a line of 16 across the zone, at right angles to those planes. As a check, the sums were repeated with lines of half as many, and with a Fourier series that is smoother from one line to the next, each time with other random shifts. That changes the given tables of Seebeck coefficients and conductivities by 1% or less, with a coefficient's size taken as at least 86 μV/K and at most 500.", "A null Seebeck coefficient at one doping is where the Fermi level would lie over 0.5 eV beyond the gap, which wasn't calculated.", "The values without an axis are for grains of all orientations side by side. It can conduct under 5% as well along b as it does at best, so the coefficient there is of little use."]}, "run_times": {"this_property": ["r²SCAN+SOC single point with band energies, 5 runs (32 atoms, 24 k-points): from 35 s (bands at 6 k-points) to 1.9 min (bands at 60 k-points) on 16 vCPUs (AMD EPYC), summing to 5.7 min.", "Gaussian-process model of a hybrid's correction to the bands, 3 runs: 1 to 2 s each on 4 vCPUs (Intel Xeon), summing to 5 s.", "HSE06+SOC single point with band energies, 5 runs (32 atoms, 10 k-points, bands at 6 k-points, light settings): 96 s to 1.8 min each on 32 vCPUs (AMD EPYC), summing to 8.5 min.", "r²SCAN+SOC single point with band energies, 5 runs (32 atoms, 24 k-points): from 1.9 min (bands at 57 k-points) to 2.2 min (bands at 56 k-points) on 16 vCPUs (Intel Xeon), summing to 10 min.", "BoltzTraP2, band interpolation and Boltzmann transport, 3 runs (32 atoms, 14 bands): from 7 s (201 irreducible k-points) to 10 s (375 irreducible k-points) on 4 vCPUs (AMD EPYC), summing to 27 s.", "Together these used 8.8 vCPU-hours."]}}